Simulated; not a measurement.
{"formula": "Fe2MnSi", "space_group": "Fm-3m", "property": "orbital make-up of the electronic states", "method": {"name": "r²SCAN, with Löwdin's projections of the states", "program": "our DFT code", "known_error": "In our tests on 61 crystals, our DFT code and VASP agreed within 0.05 eV on a centre and 1 point on a share nine times in ten, but another choice of orbitals often changes a share by 10 to 60% of itself, and typically moves a centre by 0.1 eV, or by 0.3 for an early metal's d and 0.7 for a metal's p."}, "notes": ["Our DFT code projects the states on free atoms' orbitals, made orthogonal by Löwdin's method, and our own script averages over energy, so counts and shares are approximate.", "A shell's centre is the mean energy of the middle 80% of its filled states, over all its element's atoms, and its marks are the means around their 10% and 90% points. Its count includes its share of the bonds, so a formally empty shell has one too.", "Energies are from the Fermi level, and states are counted down to −12 eV, or −17 for Si 3p. A shell may have gaps between its marks, so its centre is a mean and needn't be a level. Weight in a distant band can pull a mark far out, and the centre too.", "Densities of states are of both spins, and are converged to about 5%, except beside narrow peaks and in dips. Those at the Fermi level are averaged over about 0.1 eV, so beside a steep edge they take in its tail.", "The rest of the states lies in shells that aren't named, such as most elements' outer s, or in no orbital, as between the atoms. Most metals' empty p shells aren't projected on, so their neighbours' counts and shares take in part of that weight.", "The remaining notes are on the crystal's structure and ground state.", "A real form can lie above another if it is made at high pressure or temperature. DFT can also misrank two forms, as r²SCAN puts rutile above anatase, and hcp Co above bcc.", "r²SCAN puts the magnetic metals Cr, Fe and Co too low in energy beside many of their compounds, so one that has been made can seem unstable, most of all where that element is among its competing phases.", "r²SCAN can give a metal moments that are too large, or that the real one lacks, and can choose the wrong order."], "caution": "The crystal's structure or ground state is in some doubt; see the notes after the results.", "values": {"filled_shells": {"Fe 3d": {"electrons_per_atom": 7.1, "centre_eV": -1.99, "lower_mark_eV": -4.4, "upper_mark_eV": -0.5}, "Mn 3d": {"electrons_per_atom": 5.8, "centre_eV": -2.61, "lower_mark_eV": -5.0, "upper_mark_eV": -0.9}, "Si 3p": {"electrons_per_atom": 3.2, "centre_eV": -4.67, "lower_mark_eV": -6.6, "upper_mark_eV": -2.0}}, "states_at_the_fermi_level_per_eV_per_atom": 0.58, "mean_states_per_eV_per_atom_in_ranges_from_the_fermi_level": {"−1.5 to 0 eV": 1.33, "−0.3 to 0 eV": 0.67, "0 to 0.3 eV": 0.42, "0 to 1.5 eV": 0.56}, "shares_at_the_fermi_level_percent": {"Fe 3d": 70, "Mn 3d": 22, "Si 3p": 4, "the rest": 4}, "states_at_the_fermi_level_per_eV_per_atom_of_its_element": {"Fe 3d": 0.81, "Mn 3d": 0.52, "Si 3p": 0.09}}, "structure": {"cell": {"a": 5.57}, "sites": [["Fe", "8c", 0.25, 0.25, 0.25], ["Mn", "4a", 0, 0, 0], ["Si", "4b", 0.5, 0.5, 0.5]], "relaxed_in": "r²SCAN", "starting_structure": "a calculated one from the Materials Project"}, "ground_state": {"method": "r²SCAN", "program": "our DFT code", "energy_above_hull_meV_per_atom": 84, "magnetic_order": "antiferromagnetic"}, "notes_on_the_results": {"notes": ["Within 1.5 eV of the Fermi level the density of states, per eV and atom and averaged over about 0.1 eV, is highest (2.32) at −1.15 eV. It stays above half of that from −2.23 to −0.78 eV. Within 1.5 eV of the Fermi level it is lowest (0.38) at +0.20 eV.", "The remaining notes are on the crystal's structure and ground state.", "Another structure of this formula, one built by analogy with a form of Fe₂CoSi, in space group F-43m, lies 6 meV per atom below the crystal.", "In its magnetic order, a distortion strains the crystal by up to 0.4% and shifts atoms by up to 0.03 Å, which is averaged out in the structure that is given."]}, "run_times": {"this_property": ["Our DFT code, r²SCAN single point with density of states (8 atoms, 11×11×11 k-mesh, 20×20×20 k-mesh for the density of states, spin-polarised): 20 s on 16 vCPUs (AMD EPYC)."]}}